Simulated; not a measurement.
{"formula": "Rh4B3", "space_group": "R-3m", "property": "plasma frequency and Fermi velocity", "method": {"name": "r²SCAN", "program": "The DFT code and BoltzTraP2 26.3.1", "known_error": "In our tests on 28 metals, its plasma frequencies missed the measured ones by 13% in the median and were mostly too high, most of all in the magnets Fe and FeSn, at 1.7 and 2.6 times the measured."}, "notes": ["BoltzTraP2 interpolated the bands from 713 irreducible k-points. The sums over the Fermi surface are at 300 K, without spin–orbit coupling. The plasma frequency is Drude's, unscreened. All electrons are taken to have one mean free path λ, which isn't calculated. Correlations that make electrons heavier are left out."], "values": {"plasma_frequency_eV": 4.08, "rms_fermi_velocity_1e5_m_per_s": 3.95, "resistivity_times_mean_free_path_1e-16_ohm_m2": 13.4, "lowest_plasma_frequency_eV": 4.01, "highest_plasma_frequency_eV": 4.2, "resistivity_times_mean_free_path_along_best_axis_1e-16_ohm_m2": 12.7, "resistivity_times_mean_free_path_along_worst_axis_1e-16_ohm_m2": 13.7}, "structure": {"cell": {"a": 3.326, "c": 23.932}, "sites": [["Rh", "6c", 0, 0, 0.2063], ["Rh", "6c", 0, 0, 0.3762], ["B", "3a", 0, 0, 0], ["B", "6c", 0, 0, 0.094]], "relaxed_in": "r²SCAN", "starting_structure": "a calculated one from the Open Quantum Materials Database"}, "ground_state": {"method": "r²SCAN", "program": "dft", "energy_above_hull_meV_per_atom": 0, "magnetic_order": "none"}, "notes_on_the_results": {"notes": ["The plasma frequency is 4.01 eV in the ab plane and 4.20 along c, with a root mean square of 4.08. On their own k-mesh, these sums have 0.44 states per eV and atom at the Fermi level.", "The resistivity times λ is 13.7 × 10⁻¹⁶ Ω m² in the ab plane and 12.7 along c, with a harmonic mean of 13.4."]}, "run_times": {"this_property": ["r²SCAN single point with band energies, 4 runs (7 atoms, 722 k-points): from 12 s (bands at 104 k-points) to 17 s (bands at 319 k-points) on 4 vCPUs (AMD EPYC), summing to 57 s.", "r²SCAN single point with band energies (7 atoms, 722 k-points, bands at 713 k-points): 12 s on 16 vCPUs (AMD EPYC).", "BoltzTraP2, band interpolation and Boltzmann transport, 3 runs (7 atoms, 3 bands): from 6 s (104 irreducible k-points) to 8 s (713 irreducible k-points) on 4 vCPUs (AMD EPYC), summing to 20 s.", "Together these used 8.3 vCPU-minutes."]}}